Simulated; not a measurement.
{"series": "Loss of X from SnCl3X as a radical, in the gas", "what_changes": "the ligand X", "about": "These values are gathered from the members' own records, and the series may have further members that aren't given here. A pair of members is compared in the methods that have both. The methods disagree on it if two put it in opposite orders, each by more than any stated margin, and it's otherwise too close to tell if one is within that margin. Signs are counted likewise. A percentage is null where the mean size is within the margin. Agreement between methods doesn't show that they're right.", "quantities": [{"quantity": "the reaction's enthalpy at 298 K, in kJ/mol", "methods_and_checks": ["Single points, in Gaussian bases, on PBE0-D3(BJ) structures, with shared vibrational and spin–orbit terms. CCSD(T) is in a triple-zeta basis, with MP2's correction to quadruple zeta. A member may never have been made. The check that follows covers only the members that are marked as within it. On 36 measured main-group bond enthalpies (nearly all to H, halogens or alkyls, and none of them to Ga or In), ωB97M-V is off by a mean of 10 kJ/mol (3.1%), and passes the marks that were set beforehand."], "members": [{"member": "SnCpCl3 (X = Cp)", "ωB97M-V": 216.3, "PBE0-D3(BJ)": 210.4, "r²SCAN-D4": 195.8, "ωB97M(2)": 230.1, "CCSD(T)": 229.6}, {"member": "Sn(allyl)Cl3 (X = allyl, allyl)", "note": "The DFT code warned of allyl in CCSD(T) (reference not lowest), so that method's value is less sure.", "ωB97M-V": 216.5, "PBE0-D3(BJ)": 204.7, "r²SCAN-D4": 184.0, "ωB97M(2)": 227.2, "CCSD(T)": 224.9}, {"member": "SnHCl3 (X = H)", "note": "It's within the check.", "ωB97M-V": 292.2, "PBE0-D3(BJ)": 277.4, "r²SCAN-D4": 275.9, "ωB97M(2)": 296.1, "CCSD(T)": 296.7}, {"member": "SnMeCl3 (X = Me)", "note": "It's within the check.", "ωB97M-V": 286.6, "PBE0-D3(BJ)": 275.5, "r²SCAN-D4": 256.4, "ωB97M(2)": 293.7, "CCSD(T)": 289.2}, {"member": "SnEtCl3 (X = Et)", "note": "It's within the check.", "ωB97M-V": 271.4, "PBE0-D3(BJ)": 259.6, "r²SCAN-D4": 240.5, "ωB97M(2)": 280.7, "CCSD(T)": 278.6}, {"member": "Sn(nPr)Cl3 (X = nPr, propyl)", "note": "It's within the check.", "ωB97M-V": 277.6, "PBE0-D3(BJ)": 265.3, "r²SCAN-D4": 246.2, "ωB97M(2)": 286.5, "CCSD(T)": 284.5}, {"member": "Sn(iPr)Cl3 (X = iPr, isopropyl)", "note": "It's within the check.", "ωB97M-V": 261.0, "PBE0-D3(BJ)": 247.7, "r²SCAN-D4": 229.1, "ωB97M(2)": 272.2, "CCSD(T)": 271.9}, {"member": "Sn(nBu)Cl3 (X = nBu, butyl)", "note": "It's within the check.", "ωB97M-V": 279.0, "PBE0-D3(BJ)": 266.6, "r²SCAN-D4": 247.3, "ωB97M(2)": 287.9, "CCSD(T)": 286.1}, {"member": "Sn(iBu)Cl3 (X = iBu, isobutyl)", "note": "It's within the check.", "ωB97M-V": 280.7, "PBE0-D3(BJ)": 268.0, "r²SCAN-D4": 249.0, "ωB97M(2)": 289.6, "CCSD(T)": 287.6}, {"member": "Sn(tBu)Cl3 (X = tBu, tert-butyl)", "note": "It's within the check.", "ωB97M-V": 256.9, "PBE0-D3(BJ)": 240.8, "r²SCAN-D4": 223.1, "ωB97M(2)": 269.4, "CCSD(T)": 270.0}, {"member": "Sn(CH2tBu)Cl3 (X = CH2tBu, neopentyl)", "note": "It's within the check.", "ωB97M-V": 283.1, "PBE0-D3(BJ)": 270.0, "r²SCAN-D4": 250.3, "ωB97M(2)": 291.3, "CCSD(T)": 289.1}, {"member": "Sn(CH2SiMe3)Cl3 (X = CH2SiMe3, trimethylsilylmethyl)", "note": "It's within the check.", "ωB97M-V": 295.3, "PBE0-D3(BJ)": 284.6, "r²SCAN-D4": 264.0, "ωB97M(2)": 303.6, "CCSD(T)": 300.4}, {"member": "Sn(CH2Ph)Cl3 (X = CH2Ph, benzyl)", "note": "It's within the check.", "ωB97M-V": 233.2, "PBE0-D3(BJ)": 222.2, "r²SCAN-D4": 202.2, "ωB97M(2)": 244.2, "CCSD(T)": 241.5}, {"member": "Sn(CF3)Cl3 (X = CF3, trifluoromethyl)", "note": "It's within the check.", "ωB97M-V": 240.5, "PBE0-D3(BJ)": 219.3, "r²SCAN-D4": 210.6, "ωB97M(2)": 242.6, "CCSD(T)": 240.5}, {"member": "Sn(vinyl)Cl3 (X = vinyl, vinyl)", "ωB97M-V": 309.2, "PBE0-D3(BJ)": 296.3, "r²SCAN-D4": 277.3, "ωB97M(2)": 318.2, "CCSD(T)": 314.3}, {"member": "SnPhCl3 (X = Ph)", "ωB97M-V": 320.2, "PBE0-D3(BJ)": 306.0, "r²SCAN-D4": 285.6, "ωB97M(2)": 330.7, "CCSD(T)": 326.4}, {"member": "Sn(SiH3)Cl3 (X = SiH3, silyl)", "note": "It's within the check.", "ωB97M-V": 270.5, "PBE0-D3(BJ)": 259.9, "r²SCAN-D4": 244.7, "ωB97M(2)": 274.9, "CCSD(T)": 271.1}, {"member": "Sn(SiMe3)Cl3 (X = SiMe3, trimethylsilyl)", "note": "It's within the check.", "ωB97M-V": 306.4, "PBE0-D3(BJ)": 292.6, "r²SCAN-D4": 277.6, "ωB97M(2)": 309.0, "CCSD(T)": 305.6}, {"member": "Sn(SiCl3)Cl3 (X = SiCl3, trichlorosilyl)", "note": "It's within the check.", "ωB97M-V": 253.6, "PBE0-D3(BJ)": 242.2, "r²SCAN-D4": 225.7, "ωB97M(2)": 260.3, "CCSD(T)": 257.8}, {"member": "Sn(GeH3)Cl3 (X = GeH3, germyl)", "note": "It's within the check.", "ωB97M-V": 253.0, "PBE0-D3(BJ)": 252.0, "r²SCAN-D4": 238.8, "ωB97M(2)": 264.8, "CCSD(T)": 263.4}, {"member": "SnFCl3 (X = F)", "note": "It's within the check.", "ωB97M-V": 450.3, "PBE0-D3(BJ)": 433.2, "r²SCAN-D4": 443.1, "ωB97M(2)": 455.6, "CCSD(T)": 452.5}, {"member": "SnCl4 (X = Cl)", "note": "It's within the check.", "ωB97M-V": 348.8, "PBE0-D3(BJ)": 341.0, "r²SCAN-D4": 339.5, "ωB97M(2)": 352.1, "CCSD(T)": 346.0}, {"member": "SnCl3Br (X = Br)", "note": "It's within the check.", "ωB97M-V": 286.9, "PBE0-D3(BJ)": 290.0, "r²SCAN-D4": 288.1, "ωB97M(2)": 301.0, "CCSD(T)": 297.4}, {"member": "SnCl3I (X = I)", "note": "It's within the check.", "ωB97M-V": 225.4, "PBE0-D3(BJ)": 232.5, "r²SCAN-D4": 225.1, "ωB97M(2)": 242.6, "CCSD(T)": 239.0}, {"member": "SnCl3(NCO) (X = NCO, isocyanato)", "ωB97M-V": 338.2, "PBE0-D3(BJ)": 331.1, "r²SCAN-D4": 320.4, "ωB97M(2)": 351.3, "CCSD(T)": 345.4}, {"member": "SnCl3(NH2) (X = NH2, amido)", "ωB97M-V": 298.6, "PBE0-D3(BJ)": 285.2, "r²SCAN-D4": 274.1, "ωB97M(2)": 307.9, "CCSD(T)": 302.2}, {"member": "SnCl3(NHMe) (X = NHMe, methylamido)", "ωB97M-V": 267.1, "PBE0-D3(BJ)": 252.8, "r²SCAN-D4": 239.7, "ωB97M(2)": 279.0, "CCSD(T)": 276.4}, {"member": "SnCl3(NHEt) (X = NHEt, ethylamido)", "ωB97M-V": 271.7, "PBE0-D3(BJ)": 257.0, "r²SCAN-D4": 244.1, "ωB97M(2)": 283.3, "CCSD(T)": 281.4}, {"member": "SnCl3(NHiPr) (X = NHiPr, isopropylamido)", "ωB97M-V": 279.1, "PBE0-D3(BJ)": 264.3, "r²SCAN-D4": 251.0, "ωB97M(2)": 290.2, "CCSD(T)": 287.8}, {"member": "SnCl3(NHtBu) (X = NHtBu, tert-butylamido)", "ωB97M-V": 281.9, "PBE0-D3(BJ)": 266.6, "r²SCAN-D4": 253.0, "ωB97M(2)": 293.2, "CCSD(T)": 290.4}, {"member": "SnCl3(NMe2) (X = NMe2, dimethylamido)", "ωB97M-V": 243.0, "PBE0-D3(BJ)": 228.3, "r²SCAN-D4": 213.9, "ωB97M(2)": 256.8, "CCSD(T)": 256.0}, {"member": "SnCl3(NEtMe) (X = NEtMe, ethylmethylamido)", "ωB97M-V": 244.9, "PBE0-D3(BJ)": 229.7, "r²SCAN-D4": 215.4, "ωB97M(2)": 258.1, "CCSD(T)": 257.7}, {"member": "SnCl3(NEt2) (X = NEt2, diethylamido)", "ωB97M-V": 246.5, "PBE0-D3(BJ)": 231.0, "r²SCAN-D4": 216.3, "ωB97M(2)": 259.5, "CCSD(T)": 259.6}, {"member": "SnCl3(NiPr2) (X = NiPr2, diisopropylamido)", "ωB97M-V": 247.1, "PBE0-D3(BJ)": 230.7, "r²SCAN-D4": 213.1, "ωB97M(2)": 258.3, "CCSD(T)": 256.9}, {"member": "SnCl3(NC4H8) (X = NC4H8, pyrrolidino)", "ωB97M-V": 238.7, "PBE0-D3(BJ)": 223.2, "r²SCAN-D4": 208.1, "ωB97M(2)": 253.7, "CCSD(T)": 252.9}, {"member": "SnCl3(NSi2H6) (X = NSi2H6, disilylamido)", "ωB97M-V": 325.3, "PBE0-D3(BJ)": 309.8, "r²SCAN-D4": 292.6, "ωB97M(2)": 339.9, "CCSD(T)": 338.7}, {"member": "SnCl3(hmds) (X = hmds, bis(trimethylsilyl)amido)", "ωB97M-V": 330.4, "PBE0-D3(BJ)": 314.6, "r²SCAN-D4": 294.5, "ωB97M(2)": 342.3, "CCSD(T)": 341.2}, {"member": "SnCl3(OH) (X = OH, hydroxo)", "ωB97M-V": 353.8, "PBE0-D3(BJ)": 338.8, "r²SCAN-D4": 338.6, "ωB97M(2)": 364.2, "CCSD(T)": 359.9}, {"member": "SnCl3(OMe) (X = OMe, methoxo)", "ωB97M-V": 293.9, "PBE0-D3(BJ)": 275.8, "r²SCAN-D4": 271.9, "ωB97M(2)": 308.8, "CCSD(T)": 310.0}, {"member": "SnCl3(OEt) (X = OEt, ethoxo)", "ωB97M-V": 298.0, "PBE0-D3(BJ)": 279.5, "r²SCAN-D4": 275.4, "ωB97M(2)": 313.0, "CCSD(T)": 315.0}, {"member": "SnCl3(OiPr) (X = OiPr, isopropoxo)", "ωB97M-V": 308.1, "PBE0-D3(BJ)": 289.5, "r²SCAN-D4": 285.2, "ωB97M(2)": 322.5, "CCSD(T)": 323.3}, {"member": "SnCl3(OtBu) (X = OtBu, tert-butoxo)", "ωB97M-V": 310.2, "PBE0-D3(BJ)": 291.3, "r²SCAN-D4": 286.1, "ωB97M(2)": 324.0, "CCSD(T)": 324.9}, {"member": "SnCl3(OCH2CF3) (X = OCH2CF3, 2,2,2-trifluoroethoxo)", "ωB97M-V": 305.7, "PBE0-D3(BJ)": 284.6, "r²SCAN-D4": 281.8, "ωB97M(2)": 319.0, "CCSD(T)": 320.0}, {"member": "SnCl3(OPh) (X = OPh, phenoxo)", "ωB97M-V": 229.2, "PBE0-D3(BJ)": 214.7, "r²SCAN-D4": 206.6, "ωB97M(2)": 242.5, "CCSD(T)": 239.5}, {"member": "SnCl3(OSiH3) (X = OSiH3, siloxo)", "ωB97M-V": 368.3, "PBE0-D3(BJ)": 350.7, "r²SCAN-D4": 344.8, "ωB97M(2)": 382.6, "CCSD(T)": 383.2}, {"member": "SnCl3(OSiMe3) (X = OSiMe3, trimethylsiloxo)", "ωB97M-V": 377.7, "PBE0-D3(BJ)": 360.0, "r²SCAN-D4": 352.3, "ωB97M(2)": 391.3, "CCSD(T)": 392.3}, {"member": "SnCl3(SH) (X = SH, sulfanyl)", "ωB97M-V": 280.8, "PBE0-D3(BJ)": 275.2, "r²SCAN-D4": 267.1, "ωB97M(2)": 287.0, "CCSD(T)": 281.6}, {"member": "SnCl3(SMe) (X = SMe, methanethiolato)", "ωB97M-V": 265.5, "PBE0-D3(BJ)": 259.1, "r²SCAN-D4": 250.1, "ωB97M(2)": 273.4, "CCSD(T)": 270.2}, {"member": "SnCl3(StBu) (X = StBu, tert-butanethiolato)", "ωB97M-V": 276.5, "PBE0-D3(BJ)": 269.7, "r²SCAN-D4": 260.0, "ωB97M(2)": 283.8, "CCSD(T)": 280.7}, {"member": "SnCl3(O2CH) (X = O2CH, formato)", "note": "CCSD(T) is unsure for O2CH, whose T1 diagnostic is 0.050. The DFT code warned of O2CH in CCSD(T) (other roots, reference not lowest), so that method's value is less sure.", "ωB97M-V": 355.0, "PBE0-D3(BJ)": 323.7, "r²SCAN-D4": 309.5, "ωB97M(2)": 362.4, "CCSD(T)": 361.8}, {"member": "SnCl3(OAc) (X = OAc, acetato)", "note": "The DFT code warned of OAc in CCSD(T) (other roots, reference not lowest), so that method's value is less sure.", "ωB97M-V": 359.8, "PBE0-D3(BJ)": 329.2, "r²SCAN-D4": 317.4, "ωB97M(2)": 364.9, "CCSD(T)": 362.5}, {"member": "SnCl3(acac) (X = acac, acetylacetonato)", "ωB97M-V": 301.6, "PBE0-D3(BJ)": 288.9, "r²SCAN-D4": 291.6, "ωB97M(2)": 313.0, "CCSD(T)": 304.4}, {"member": "SnCl3(hfac) (X = hfac, hexafluoroacetylacetonato)", "ωB97M-V": 294.5, "PBE0-D3(BJ)": 283.4, "r²SCAN-D4": 285.8, "ωB97M(2)": 305.7, "CCSD(T)": 298.4}, {"member": "SnCl3(iPr-amd) (X = iPr-amd, N,N'-diisopropylacetamidinato)", "ωB97M-V": 328.8, "PBE0-D3(BJ)": 315.7, "r²SCAN-D4": 301.2, "ωB97M(2)": 342.9, "CCSD(T)": 337.8}, {"member": "SnCl3(dmae) (X = dmae, 2-dimethylaminoethoxo)", "ωB97M-V": 363.5, "PBE0-D3(BJ)": 332.7, "r²SCAN-D4": 318.1, "ωB97M(2)": 379.3, "CCSD(T)": 384.3}], "agreement": {"margin": 4.0, "all methods": {"on_each_member's_sign": {"agree": 55, "disagree": 0}, "on_each_pair's_order": {"agree": 1288, "disagree": 66, "too_close_to_tell": 131}}, "PBE0-D3(BJ) against ωB97M-V": {"on_each_member's_sign": {"agree": 55, "disagree": 0}, "on_each_pair's_order": {"agree": 1361, "disagree": 19, "too_close_to_tell": 105}, "mean_difference": -13.7, "mean_absolute_difference_as_percent_of_the_mean_size": 4.8, "mean_absolute_difference_in_changes_between_members_as_percent_of_their_mean_size": 13.5}, "r²SCAN-D4 against ωB97M-V": {"on_each_member's_sign": {"agree": 55, "disagree": 0}, "on_each_pair's_order": {"agree": 1326, "disagree": 38, "too_close_to_tell": 121}, "mean_difference": -25.4, "mean_absolute_difference_as_percent_of_the_mean_size": 8.8, "mean_absolute_difference_in_changes_between_members_as_percent_of_their_mean_size": 21.3}, "ωB97M(2) against ωB97M-V": {"on_each_member's_sign": {"agree": 55, "disagree": 0}, "on_each_pair's_order": {"agree": 1378, "disagree": 1, "too_close_to_tell": 106}, "mean_difference": 10.5, "mean_absolute_difference_as_percent_of_the_mean_size": 3.6, "mean_absolute_difference_in_changes_between_members_as_percent_of_their_mean_size": 8.1}, "CCSD(T) against ωB97M-V": {"on_each_member's_sign": {"agree": 55, "disagree": 0}, "on_each_pair's_order": {"agree": 1369, "disagree": 4, "too_close_to_tell": 112}, "mean_difference": 8.41, "mean_absolute_difference_as_percent_of_the_mean_size": 2.9, "mean_absolute_difference_in_changes_between_members_as_percent_of_their_mean_size": 11.5}}}, {"quantity": "the length of the bond that breaks, in Å", "methods_and_checks": ["Relaxed in PBE0-D3(BJ), in the DFT code. On 33 measured gas-phase bond lengths, PBE0-D3(BJ) is off by a mean of 0.009 Å (0.5%), and passes the marks that were set beforehand."], "members": [{"member": "SnHCl3 (X = H)", "PBE0-D3(BJ)": 1.694}, {"member": "SnMeCl3 (X = Me)", "PBE0-D3(BJ)": 2.114}, {"member": "SnEtCl3 (X = Et)", "PBE0-D3(BJ)": 2.131}, {"member": "Sn(nPr)Cl3 (X = nPr, propyl)", "PBE0-D3(BJ)": 2.136}, {"member": "Sn(iPr)Cl3 (X = iPr, isopropyl)", "PBE0-D3(BJ)": 2.149}, {"member": "Sn(nBu)Cl3 (X = nBu, butyl)", "PBE0-D3(BJ)": 2.136}, {"member": "Sn(iBu)Cl3 (X = iBu, isobutyl)", "PBE0-D3(BJ)": 2.133}, {"member": "Sn(tBu)Cl3 (X = tBu, tert-butyl)", "PBE0-D3(BJ)": 2.167}, {"member": "Sn(CH2tBu)Cl3 (X = CH2tBu, neopentyl)", "PBE0-D3(BJ)": 2.138}, {"member": "Sn(CH2SiMe3)Cl3 (X = CH2SiMe3, trimethylsilylmethyl)", "PBE0-D3(BJ)": 2.111}, {"member": "Sn(CH2Ph)Cl3 (X = CH2Ph, benzyl)", "PBE0-D3(BJ)": 2.147}, {"member": "Sn(CF3)Cl3 (X = CF3, trifluoromethyl)", "PBE0-D3(BJ)": 2.21}, {"member": "Sn(vinyl)Cl3 (X = vinyl, vinyl)", "PBE0-D3(BJ)": 2.103}, {"member": "SnPhCl3 (X = Ph)", "PBE0-D3(BJ)": 2.105}, {"member": "Sn(SiH3)Cl3 (X = SiH3, silyl)", "PBE0-D3(BJ)": 2.567}, {"member": "Sn(SiMe3)Cl3 (X = SiMe3, trimethylsilyl)", "PBE0-D3(BJ)": 2.589}, {"member": "Sn(SiCl3)Cl3 (X = SiCl3, trichlorosilyl)", "PBE0-D3(BJ)": 2.573}, {"member": "Sn(GeH3)Cl3 (X = GeH3, germyl)", "PBE0-D3(BJ)": 2.598}, {"member": "SnFCl3 (X = F)", "PBE0-D3(BJ)": 1.894}, {"member": "SnCl4 (X = Cl)", "PBE0-D3(BJ)": 2.29}, {"member": "SnCl3Br (X = Br)", "PBE0-D3(BJ)": 2.433}, {"member": "SnCl3I (X = I)", "PBE0-D3(BJ)": 2.638}, {"member": "SnCl3(NCO) (X = NCO, isocyanato)", "PBE0-D3(BJ)": 1.987}, {"member": "SnCl3(NH2) (X = NH2, amido)", "PBE0-D3(BJ)": 1.997}, {"member": "SnCl3(NHMe) (X = NHMe, methylamido)", "PBE0-D3(BJ)": 1.993}, {"member": "SnCl3(NHEt) (X = NHEt, ethylamido)", "PBE0-D3(BJ)": 1.998}, {"member": "SnCl3(NHiPr) (X = NHiPr, isopropylamido)", "PBE0-D3(BJ)": 1.995}, {"member": "SnCl3(NHtBu) (X = NHtBu, tert-butylamido)", "PBE0-D3(BJ)": 1.991}, {"member": "SnCl3(NMe2) (X = NMe2, dimethylamido)", "PBE0-D3(BJ)": 1.996}, {"member": "SnCl3(NEtMe) (X = NEtMe, ethylmethylamido)", "PBE0-D3(BJ)": 2.005}, {"member": "SnCl3(NEt2) (X = NEt2, diethylamido)", "PBE0-D3(BJ)": 2.004}, {"member": "SnCl3(NiPr2) (X = NiPr2, diisopropylamido)", "PBE0-D3(BJ)": 1.987}, {"member": "SnCl3(NC4H8) (X = NC4H8, pyrrolidino)", "PBE0-D3(BJ)": 1.992}, {"member": "SnCl3(NSi2H6) (X = NSi2H6, disilylamido)", "PBE0-D3(BJ)": 1.993}, {"member": "SnCl3(hmds) (X = hmds, bis(trimethylsilyl)amido)", "PBE0-D3(BJ)": 1.992}, {"member": "SnCl3(OH) (X = OH, hydroxo)", "PBE0-D3(BJ)": 1.935}, {"member": "SnCl3(OMe) (X = OMe, methoxo)", "PBE0-D3(BJ)": 1.932}, {"member": "SnCl3(OEt) (X = OEt, ethoxo)", "PBE0-D3(BJ)": 1.933}, {"member": "SnCl3(OiPr) (X = OiPr, isopropoxo)", "PBE0-D3(BJ)": 1.93}, {"member": "SnCl3(OtBu) (X = OtBu, tert-butoxo)", "PBE0-D3(BJ)": 1.927}, {"member": "SnCl3(OCH2CF3) (X = OCH2CF3, 2,2,2-trifluoroethoxo)", "PBE0-D3(BJ)": 1.948}, {"member": "SnCl3(OPh) (X = OPh, phenoxo)", "PBE0-D3(BJ)": 1.947}, {"member": "SnCl3(OSiH3) (X = OSiH3, siloxo)", "PBE0-D3(BJ)": 1.92}, {"member": "SnCl3(OSiMe3) (X = OSiMe3, trimethylsiloxo)", "PBE0-D3(BJ)": 1.911}, {"member": "SnCl3(SH) (X = SH, sulfanyl)", "PBE0-D3(BJ)": 2.366}, {"member": "SnCl3(SMe) (X = SMe, methanethiolato)", "PBE0-D3(BJ)": 2.358}, {"member": "SnCl3(StBu) (X = StBu, tert-butanethiolato)", "PBE0-D3(BJ)": 2.356}]}]}